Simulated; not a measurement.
{"formula": "Sr2PaSe4", "space_group": "Pbam", "property": "orbital make-up of the electronic states", "method": {"name": "r²SCAN+rVV10, with Löwdin's projections of the states", "program": "our DFT code", "known_error": "In our tests on 61 crystals, our DFT code and VASP agreed within 0.05 eV on a centre and 1 point on a share nine times in ten, but another choice of orbitals often changes a share by 10 to 60% of itself, and typically moves a centre by 0.1 eV, or by 0.3 for an early metal's d and 0.7 for a metal's p."}, "notes": ["Our DFT code projects the states on free atoms' orbitals, made orthogonal by Löwdin's method, and our own script averages over energy, so counts and shares are approximate.", "A shell's centre is the mean energy of the middle 80% of its filled states, over all its element's atoms, and its marks are the means around their 10% and 90% points. Its count includes its share of the bonds, so a formally empty shell has one too.", "Energies are from the valence-band top, and states are counted down to −12 eV, or −17 for Pa 6d and Se 4p. A shell may have gaps between its marks, so its centre is a mean and needn't be a level. Weight in a distant band can pull a mark far out, and the centre too.", "In reality the 5f states of Pa are much changed by spin–orbit coupling and by correlation, which are left out, so their figures are only a rough guide.", "The shares of the highest filled and the lowest empty state are means over any states that are degenerate with them. Those within 0.3 eV can differ, since a flatter band nearby can outweigh that state.", "The rest of the states lies in shells that aren't named, such as most elements' outer s, or in no orbital, as between the atoms. Most metals' empty p shells aren't projected on, so their neighbours' counts and shares take in part of that weight.", "The empty d shell of Sr is projected on for the shares, and not for the counts.", "The d shells of Sr and Pa are wide enough to take in part of the neighbours' states, so their weight in the filled states can be too high.", "These states are calculated without spin–orbit coupling, which would split Se 4p.", "The remaining notes are on the crystal's structure and ground state.", "Few compounds of Pa have been made, so a missing competing phase is likelier than usual.", "A partly filled 5f shell has several states in r²SCAN, and a calculation can end in one that is up to 0.1 eV per atom above the lowest, with another gap and another ranking of the magnetic orders.", "r²SCAN puts the filled 5f levels of protactinium too high and the empty ones too low, so the real gap may be much wider than r²SCAN's.", "With spin–orbit coupling a gap in r²SCAN+rVV10 is usually too narrow, so it needn't be nearer the real one than the gap without.", "r²SCAN+rVV10 can choose the wrong magnetic order, or give one to a crystal that really has none."], "caution": "The crystal's structure or ground state is in some doubt; see the notes after the results.", "structure": {"cell": {"a": 7.675, "b": 12.632, "c": 4.383}, "sites": [["Sr", "4g", 0.089, 0.3161, 0], ["Pa", "2b", 0, 0, 0.5], ["Se", "4g", 0.2369, 0.0479, 0], ["Se", "4h", 0.1312, 0.7917, 0.5]], "relaxed_in": "r²SCAN+rVV10", "starting_structure": "a calculated one from the Alexandria database"}, "values": {"filled_shells": {"Pa 6d": {"electrons_per_atom": 2.4, "centre_eV": null, "lower_mark_eV": null, "upper_mark_eV": -2.7}, "Pa 5f": {"electrons_per_atom": 1.8, "centre_eV": -1.0, "lower_mark_eV": -2.9, "upper_mark_eV": 0.0}, "Se 4p": {"electrons_per_atom": 4.9, "centre_eV": -3.03, "lower_mark_eV": -4.2, "upper_mark_eV": -2.0}}, "shares_within_0.3_eV_of_the_valence_band_top_percent": {"Pa 5f": 98, "Se 4p": 1, "Sr 4d": 1}, "shares_within_0.3_eV_of_the_conduction_band_bottom_percent": {"Pa 5f": 79, "Sr 4d": 7, "Pa 6d": 7, "Se 4p": 4, "the rest": 3}, "shares_of_the_highest_filled_state_percent": {"Pa 5f": 98, "Se 4p": 1}, "shares_of_the_lowest_empty_state_percent": {"Pa 5f": 80, "Pa 6d": 11, "Sr 4d": 3, "Se 4p": 3, "the rest": 3}}, "ground_state": {"method": "r²SCAN+rVV10", "program": "our DFT code", "energy_above_hull_meV_per_atom": 20, "magnetic_order": "antiferromagnetic"}, "notes_on_the_results": {"notes": ["Part of Pa 6d lies far down, among the s bands, which pull its lower mark down to −13.1 eV, and can pull its centre too, which comes out at −4.83 eV, so neither is given as a value.", "The remaining notes are on the crystal's structure and ground state.", "The ground state's moments on protactinium are the spins alone, without the orbital moments that spin–orbit coupling brings. The real moments on protactinium, and their order, may be quite different, or they may vanish.", "The ground state's band edges weren't searched for again with spin–orbit coupling, so its gap with that may be too wide."]}, "run_times": {"this_property": ["Our DFT code, r²SCAN+rVV10 single point with density of states, 2 runs (28 atoms, 48 k-points, 280-point k-mesh for the density of states, spin-polarised): 4.8 to 5.3 min each on 16 vCPUs (Intel Xeon).", "Of these, the runs added for the analysis of the shells (methods run: r²SCAN+rVV10) used 85 vCPU-minutes.", "Of these, the runs added for the analysis of the band edges (methods run: r²SCAN+rVV10) used 76 vCPU-minutes.", "A calculation may also rest on runs that weren't added for it."]}}